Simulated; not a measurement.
{"formula": "Ta3W", "space_group": "Cmcm", "property": "optical response and colour of a metal", "method": {"name": "r²SCAN", "program": "dft", "known_error": "In our tests on 21 metals, its reflectance near 633 nm missed the measured one by 4 percentage points in the median, but by 19 to 28 in copper, TiN and AuAl₂, and in an earlier test by 38 in VN."}, "notes": ["The spectrum is that of independent particles, without local fields or spin–orbit coupling. The free electrons' damping isn't calculated, but taken as 0.1 eV. The transitions between bands are smeared by 0.1 eV, and their lifetimes, which would smooth peaks and dips, are left out.", "A reflectance is a flat surface's at normal incidence, and the colour is that of its mirror reflection in daylight. They and ε are means over polarisations. The film is free-standing and has that mean ε, and the sunlight is AM1.5G. The sphere is far smaller than the wavelength, and a value for a range is a mean over photon energy.", "The lowest plasmon is taken as the first energy at which ε₁ rises through zero with an ε₂ under 2, or under 5 if that zero is sharp. The strongest peak of energy loss can lie far higher. Over 8 eV ε₁ often grazes zero, so the plasmon can be many eV wide, and another zero could have counted. Its energy hasn't been tested against measurement."], "caution": "The crystal's structure or ground state is in some doubt; see the notes after the results.", "values": {"unscreened_plasma_energy_of_free_electrons_eV": 6.9, "least_unscreened_plasma_energy_over_polarisations_eV": 6.19, "polarisation_of_plasmon_and_onset": "along a", "lowest_plasmon_eV": 23.3, "interband_onset_eV": null, "reflectance_percent": {"450 nm": 47, "550 nm": 45, "633 nm": 47, "650 nm": 49}, "permittivity_at_633_nm": {"ε1": -0.54, "ε2": 13}, "interband_ε2": {"0.5 eV": 84, "0.75 eV": 30, "1 eV": 14, "1.25 eV": 9.1, "1.5 eV": 9.1, "2 eV": 12, "3 eV": 17, "5 eV": 16}, "plasmonic_quality_−ε1/ε2_at_633_nm": 0.04, "colour_CIELAB": {"L*": 73, "a*": 1, "b*": -1, "C*": 2}, "sunlight_absorbed_by_an_opaque_piece_percent": 35, "daylight_through_a_10_nm_film_percent": 30, "width_of_hyperbolic_range_eV": 0.0, "absorption_of_a_small_sphere_in_water_um2_per_um3": {"400 to 700 nm": 15, "700 to 1350 nm": 5.7}, "mean_interband_ε2_from_800_to_2500_nm": 23}, "structure": {"cell": {"a": 6.546, "b": 9.225, "c": 4.612}, "sites": [["Ta", "4c", 0, 0.1205, 0.25], ["Ta", "8g", 0.244, 0.3748, 0.25], ["W", "4c", 0, 0.6272, 0.25]], "relaxed_in": "r²SCAN", "starting_structure": "a calculated one from the Alexandria database"}, "ground_state": {"method": "r²SCAN", "program": "dft", "energy_above_hull_meV_per_atom": 19, "magnetic_order": "none"}, "notes_on_the_results": {"notes": ["The free electrons' plasma energy is 6.90 eV (7.6 along a, 6.2 along b and 6.8 along c). The plasmon is given for light polarised along a, where the crystal conducts best. That polarisation's ε₁ first rises through zero at 1.96 eV, but with an ε₂ of 14 that is too damped to count as a plasmon. The lowest zero that is sharp, or has little loss, is the plasmon at 23.30 eV.", "Up to 8 eV, the mean ε₂ of the transitions between bands has local peaks of 17 at 3.3 eV and 19 at 5.4 eV. For light polarised along a, the ε₂ of the transitions between bands is already over 1 at 0.3 eV, the lowest energy that is looked at, so no onset is given. A clear window, in which it stays under 1 just above the plasmon, is looked for only where the plasmon lies under 5 eV.", "The absorption of a small sphere of it in water has no strong, clear peak between 0.5 and 5 eV. The sphere's plasmon needs ε₁ near −3.5 and a small ε₂.", "From 5.32 eV to 5.41 eV, ε₁ is negative for one polarisation and positive for another. But to count as hyperbolic it has to be larger in size than ε₂ in both, and no such range is 0.05 eV wide. Within that stretch it comes nearest at 5.37 eV, where ε is −0.71 + 20i along a, −0.23 + 18i along b and 0.56 + 19i along c.", "The remaining notes are on the crystal's structure and ground state.", "The crystal lies 19 meV per atom above another structure of this formula, one from Alexandria in space group Immm."]}, "run_times": {"this_property": ["r²SCAN single point with independent-particle optics (8 atoms, 420 k-points, 82 empty bands): 30 min on 4 vCPUs (AMD EPYC)."]}}